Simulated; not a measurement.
{"formula": "Y3Sc", "space_group": "Pmmn", "property": "magnetic ground state among collinear orders", "method": {"name": "r²SCAN", "program": "dft", "known_error": "On metals with no moment on V to Ni or in an f shell in our tests, it told rightly whether a magnet has a net moment or is an antiferromagnet in 4 of 7, gave moments to 7 of 18 that have no magnetic order, and made weak magnets' moments several times too large. Its competing phases and elements may have used any of our builds. Put on one zero, their energies agreed within 0.13 meV per atom in nine of ten, but about one magnetic run in fifty ended in another state."}, "notes": ["The moments are spins alone, and a site's is that within a sphere whose radius is about 0.4 of its atom's shortest bond.", "A label such as Y1 counts that element's sites, in the structure's order.", "r²SCAN can give a metal moments that are too large, or that the real one lacks, and can choose the wrong order."], "caution": "Some of these results are doubtful; see the notes after them.", "structure": {"origin_choice": 2, "cell": {"a": 5.733, "b": 7.113, "c": 6.168}, "sites": [["Y", "2a", 0.25, 0.25, 0.1558], ["Y", "4e", 0.25, 0.0015, 0.6698], ["Sc", "2b", 0.25, 0.75, 0.1713]], "relaxed_in": "r²SCAN", "starting_structure": "a calculated one from the Alexandria database"}, "values": {"magnetic_order": "ferromagnetic", "kind_of_order_is_decided_in_this_method": true, "net_moment_μB_per_formula_unit": 2.75, "magnetisation_T": 0.25, "site_moments_μB": {"Y1": 0.34, "Y2": 0.36, "Sc": 0.59}, "spin_polarisation_at_fermi_level_percent": -5, "list_of_orders": [{"order": "parallel spins", "energy_meV_per_magnetic_atom": 0}, {"order": "spins opposed in half of the Sc–Y1 pairs at 3.51 Å, half of the Y2–Y2 pairs at 3.55 Å, none of the Sc–Y2 pairs at 3.57 Å and half of the Sc–Y1 pairs at 5.04 Å (0.5 μB on Sc)", "energy_meV_per_magnetic_atom": 7.8}, {"order": "spins opposed in none of the Y2–Y2 pairs at 3.55 Å and all of the Sc–Y2 pairs at 3.57 Å (0.3 μB on only 2/3 of the Y and 0.2 μB on Sc)", "energy_meV_per_magnetic_atom": 16.4}]}, "ground_state": {"method": "r²SCAN", "program": "dft", "energy_above_hull_meV_per_atom": 24}, "notes_on_the_results": {"notes": ["By their coarse meshes of k-points, the list's energies can be several meV off.", "The polarisation is averaged over about 0.1 eV, and is negative since it favours the minority spin.", "This is the lowest state found from 26 collinear starts. The list's distances and energies, per Y or Sc atom, are from rougher runs with fewer k-points, on the structure relaxed from parallel spins. With the two compared states relaxed and with the full k-points, the best other state lies 8.9 meV per Y or Sc atom higher. The list leaves out further states, from +16.9 up."]}}